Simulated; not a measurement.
{"step": "Al(CH3)2Cl* + ZrI4* → Al(CH3)2ClI* + ZrI3*", "face": "D0₂₃-ZrAl₃(110)", "about": "Part of a network of reactions for the thermal atomic layer deposition of ZrAl3 on itself. The slab was cut from the crystal at rev-vdW-DF2's lattice (a = 4.007, c = 17.296 Å), and is 8.6 Å thick, with its lowest 57% of atoms held and Al outermost. In rev-vdW-DF2 it had the lowest surface energy of 26 endings of 5 low-index faces that aren't polar, each in its smallest cell, at chemical potentials midway between those of the film's equilibria with its two neighbouring solids. In rev-vdW-DF2's tests of this slab with Cl, CO and an adatom, a finer k-mesh than the energies' moved an energy of adsorption by up to 0.03 eV (1.9%), a wider cell (where the site was the same) by 0.01 eV (0.7%), and more held layers by 0.05 eV (3.6%), where the percentages are of those energies' mean size. The film is taken to be this form of the crystal, though it may grow in another, or be amorphous.", "method": "Plane-wave PAW DFT in our DFT code. rev-vdW-DF2 made the structures and vibrations, from starts that learned potentials proposed, and r²SCAN+rVV10, optB88-vdW and RPBE are single points on those structures. optB88-vdW is close kin to rev-vdW-DF2, so their agreement shows little, and RPBE has no dispersion, so it binds large fragments too weakly. A star marks what is adsorbed. Each fragment is alone in its cell on a clean face, where a film that grows is crowded and rough. Energies are electronic, with no zero-point energy unless they say so. The slab is Al66Zr18, with its lowest 48 atoms held, in a cell of 1.47 nm² by 27.5 Å, with a dipole correction. Its k-mesh is 2×2 shifted for structures and 3×3 shifted for energies, which are extrapolated from a Gaussian smearing of 0.2 eV. Each energy had a search for lower electronic states. rev-vdW-DF2's also tested for a magnet, and the other methods have spin only where it found one. Wavenumbers are with the slab held still, so by the reduced mass the stretch of a bond to one of its atoms is too low, by up to about half where that atom is much the lighter. Reactants and products are each at their lowest found, and apart, from runs that aren't among those timed here. For a metal complex that any cycle doses, a whole silane, H2, O2, O3 and N2O, that is only among the forms in which it lands from the gas. Atoms count as bonded within 1.22 times the sum of their covalent radii plus 0.1 Å, and hollows of different stacking aren't told apart.", "search": "The learned potential PET-MAD began 18 scans and 40 guesses with the bonds half made, and refined the lowest. Another learned potential climbed from 32 copies of the lowest tops. DFT tried 2 of the lowest paths, and a lower one may exist. Moves between sites and conformers are taken to be faster than the step. One calculator jumped between all these structures, which is the likely cause of any warning on its trajectory's energy.", "known_errors": ["Against 15 barriers of small molecules on Ru, Rh, Ir and NiAl, derived from measurements (three are those of functionals that match molecular beams, one of them RPBE), the mean absolute error was 0.41 eV (46% of the mean size) in rev-vdW-DF2, 0.50 (55%) in r²SCAN+rVV10, 0.35 (39%) in optB88-vdW and 0.16 (18%) in RPBE. On average rev-vdW-DF2 put the 7 from the gas 0.56 eV (77%) too low, the 5 splittings on the surface 0.29 eV (31%) too low and the 3 recombinations 0.28 eV (22%) too high. In rev-vdW-DF2, 29 differences between them of over 0.2 eV (0.87 on average) were 58% off, and 86% had the right sign. So rev-vdW-DF2 missed our pass mark (0.2 eV and 25%, with differences under 50% off and 85% right in sign). RPBE met it. Trends between faces are barely tested. No measured case had a halogen, a precursor or a large ligand, or was on Mo or a silicide.", "In all 26 whole reactions that were checked against tabulated enthalpies (of metal halides, carbonyls and RuO₄), all four methods put the way from the gaseous precursor to the film too far uphill, by a mean 1.6 to 1.9 eV a molecule (47% to 57% of the mean size). Their spread doesn't show this error, and how it's shared among the steps is unknown.", "A random 162 steps were searched again on PET-MAD alone, about three times as hard and from another seed. In rev-vdW-DF2 its top was over 0.1 eV lower (about 14% of a typical barrier) in 24, and that much higher in 11. Only 10 of the lower ones were converged saddles that lead to the products, and those were at most 0.5 eV lower.", "As a test of the program alone, VASP made r²SCAN+rVV10 single points on the same structures for 1099 steps of smaller fragments without spin. Its barriers differed from our DFT code's by a mean 0.004 eV (0.6% of their mean size), and by at most 0.03."], "outcome": "On the lowest proposed path DFT couldn't converge this step's saddle, so the barrier is only an estimate, which may be too high or too low. The top is no stationary point: DFT relaxed it with its reacting coordinates held where PET-MAD's path was highest, and with springs on any other bond within the adsorbate that was about to part. ", "reaction_energy_eV": {"rev-vdW-DF2": 0.66, "r²SCAN+rVV10": 0.77, "optB88-vdW": 0.51, "RPBE": 0.21, "range": "0.56 eV, 104% of their mean size (0.26 eV without RPBE)", "signs": "agree"}, "in_rev-vdW-DF2": {"apart": {"Al(CH3)2Cl*": "Al to 3 Al and 1 Zr; C to 1 Al; Cl to 1 Al", "ZrI4*": "Zr to 4 Al and 1 Zr; I to 1 Al (×4)", "Al(CH3)2ClI*": "Cl to 1 Al; I to 1 Al", "ZrI3*": "Zr to 5 Al; I to 1 Al (×3)"}, "at_the_top": {"bonds_to_the_slab_Å": {"Cl10–Al(s)": [2.52], "Zr11–Al(s)": [2.9, 2.95, 2.99, 3.21, 3.24], "I12–Al(s)": [2.88], "I13–Al(s)": [2.79], "I14–Al(s)": [2.84], "I15–Al(s)": [2.82]}, "own_bonds_Å": {"Al1–C2": 1.95, "Al1–C6": 1.94, "Al1–Cl10": 2.25, "Zr11–I12": 3.06, "Zr11–I13": 2.97, "Zr11–I14": 2.92, "Zr11–I15": 2.94}, "bader_charge_e": -1.25, "bader_charges_e": {"Al1": 2.2, "C2": -0.74, "C6": -0.75, "Cl10": -0.89, "Zr11": 1.35, "I12": -0.64, "I13": -0.63, "I14": -0.6, "I15": -0.6}, "work_function_eV": {"clean": 4.21, "with_it": 4.24}, "largest_move_of_a_slab_atom_Å": 0.22, "wavenumbers_cm-1": "27i 19 24 28 32 44 47 53 60 66 67 69 75 77 86 98 102 121 124 145 149 153 159 164 167 184 336 546 592 646 680 710 716 1176 1184 1383 1387 1392 1397 2922 2935 2988 3002 3025 3030", "structure_Å": "Al1 0.00 0.00 3.39; C2 1.49 -0.68 4.44; H3 1.90 0.06 5.14; H4 2.30 -1.02 3.78; H5 1.16 -1.56 5.02; C6 -1.38 1.37 3.52; H7 -1.07 2.22 4.14; H8 -2.30 0.93 3.93; H9 -1.62 1.75 2.51; Cl10 -0.89 -1.76 2.30; Zr11 2.23 5.15 1.57; I12 2.23 2.24 2.53; I13 5.02 4.94 2.57; I14 -0.38 5.20 2.88; I15 2.41 7.80 2.83; Al(s) -1.09 -1.43 -0.18; Al(s) 2.31 5.16 -1.33; Al(s) -0.26 5.65 0.08; Al(s) 1.76 7.70 0.09; Al(s) 2.89 2.59 -0.25; Al(s) 4.89 4.61 -0.19"}}, "run_times": ["a search for a fragment's poses with the learned potential PET-MAD (94 atoms): 1,311 s on 16 vCPUs (Intel Xeon).", "a search for a step's saddles with the learned potential PET-MAD (99 atoms): 2,451 s on 16 vCPUs (Intel Xeon).", "rev-vdW-DF2 search for a saddle and its ends in our DFT code, with the learned potential PET-MAD choosing the steps (99 atoms): 3,392 s on 16 vCPUs (AMD EPYC).", "rev-vdW-DF2 relaxation of a slab in our DFT code (84 atoms): 34 s on 16 vCPUs (Intel Xeon).", "rev-vdW-DF2 single point on a slab in our DFT code, with a search for lower electronic states, 3 runs (84 to 99 atoms): 20 to 507 s each on 16 vCPUs (AMD EPYC, Intel Xeon).", "r²SCAN+rVV10 single point on a slab in our DFT code, with a search for lower electronic states, 2 runs (84 to 99 atoms): 112 to 161 s each on 16 vCPUs (AMD EPYC).", "optB88-vdW single point on a slab in our DFT code, with a search for lower electronic states, 2 runs (84 to 99 atoms): 71 to 104 s each on 16 vCPUs (AMD EPYC, Intel Xeon).", "RPBE single point on a slab in our DFT code, with a search for lower electronic states, 2 runs (84 to 99 atoms): 30 to 31 s each on 16 vCPUs (AMD EPYC).", "searches for saddles and their ends with a learned potential, and not DFT (99 atoms): 25 s on one shared H100.", "rev-vdW-DF2 force constants of an adsorbate by finite differences in our DFT code, 3 runs (99 atoms): 510 to 772 s each on 16 vCPUs (AMD EPYC, Intel Xeon)."]}